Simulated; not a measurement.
{"formula": "AgPO4", "space_group": "C2/c", "property": "large polarons", "method": {"name": "r²SCAN, by Fröhlich's model and Feynman's solution of it, from the band masses, the Born charges and the vibrations at Γ", "program": "dft", "known_error": "In our tests on six simple semiconductors and halides, the electrons' coupling lay within 20% of the value that follows from measurements in five (listed by Devreese, arXiv:cond-mat/0004497) and was half of it in CuCl (whose measured phonon we took from memory), and holes, edges of d or f bands and compounds of Pb, Bi or Po weren't tested."}, "notes": ["Masses are in electron masses, at the polar phonons' energy from each band edge, and α is the Fröhlich coupling. The model leaves out short-range forces, which can trap a carrier whatever its α.", "Here k is in the reciprocal vectors of the cell that is given.", "The remaining notes are on the crystal's structure and ground state.", "In our tests on oxides and fluorides of Cu or Ag that is beyond divalent, the gap in r²SCAN was typically 45 to 65% narrower than HSE06's, which may itself be too wide."], "caution": "Some of these results are doubtful; see the notes after them.", "structure": {"cell": {"a": 7.785, "b": 5.652, "c": 7.56, "beta": 97.63}, "sites": [["Ag", "4c", 0.25, 0.25, 0], ["P", "4e", 0, 0.0847, 0.25], ["O", "8f", 0.0176, 0.2373, 0.0835], ["O", "8f", 0.1692, 0.0601, 0.782]], "relaxed_in": "r²SCAN", "starting_structure": "a calculated one from the Alexandria database"}, "values": {"electron_frohlich_coupling": 1.94, "electron_polaron_binding_meV": 159, "electron_polaron_mass_m_e": null, "hole_frohlich_coupling": 2.18, "hole_polaron_binding_meV": null, "hole_polaron_mass_m_e": null, "mean_longitudinal_polar_phonon_meV": 80}, "ground_state": {"method": "r²SCAN", "program": "dft", "energy_above_hull_meV_per_atom": 47, "magnetic_order": "none"}, "notes_on_the_results": {"notes": ["ε∞ is 5.33 and ε₀ is 7.94, and 1/ε∞ − 1/ε₀, as a mean over directions, is 0.0622. The longitudinal polar modes that screen most lie between 33 and 134 meV. One mean stands for them only roughly.", "Electrons, at the zone-boundary point k = (1, 0, 0): the conductivity mass is 4.3, and α uses ⟨√m⟩² = 5.0. Summed over the polar modes, α is 1.94, and with a mean phonon of 80 meV the length √(ħ/2mω) is 3.1 Å. The polaron is bound by 159 meV, and its mass is 6.8. With the band's anisotropy, the coupling adds to the polaron's mass, to first order, as α = 2.34 would in a round band. By direction and band, the masses run from about 2.3 to 29 or more, so one mass stands for them only roughly. So heavy a carrier, with so short a length, may really be a small polaron, which this model doesn't describe. Many carriers would lie further from the edge than the band was followed, so the conductivity mass and the polaron's mass are rough. By another interpolation of the bands, summed over the whole zone with any other valleys, the conductivity mass is about 3.9 instead, so the polaron's mass counts as no value.", "Holes, at the zone-boundary point k = (1, 0, 0): the conductivity mass is 4.4, and α uses ⟨√m⟩² = 6.2. Summed over the polar modes, α is 2.18, and with a mean phonon of 80 meV the length √(ħ/2mω) is 2.8 Å. The polaron is bound by 179 meV, and its mass is 8.4. With the band's anisotropy, the coupling adds to the polaron's mass, to first order, as α = 3.17 would in a round band. By direction and band, the masses run from about 1.4 to 78 or more, so one mass stands for them only roughly. The polaron's binding and mass count as no value, and α is rough, since the length is too short for a model that treats the crystal as a continuum. Many carriers would lie further from the edge than the band was followed, so the conductivity mass and the polaron's mass are rough.", "Each band within 0.12 eV of an edge is calculated out to 0.4 Å⁻¹ from it, and interpolated smoothly between the calculated directions. The conductivity mass is from the carriers' mean squared speed in those bands, by Boltzmann's weights. Their kT is set to two fifths of the phonons' energy, so that a parabolic band's current would be carried at that energy.", "For the coupling and the range of masses, a band is taken as a parabola in each direction, which understates α and the polaron's mass where it flattens further out. Where it doesn't reach the phonons' energy, the parabola is fitted where it comes nearest to that, and is rough. In the coupling, a split-off band counts by its Boltzmann factor at 300 K, or is left out if it's over 0.04 eV away and flat in some direction. A polaron's mass is the conductivity mass times the factor that Feynman's whole solution gives for the ellipsoid that best fits its band.", "With so narrow a calculated gap, ε∞ and a light band's mass can be far off, and the polarons' values with them.", "The remaining notes are on the crystal's structure and ground state.", "Learned potentials relaxed some other structures of this formula and put them higher, and DFT didn't calculate them, so one may still be lower."]}, "run_times": {"this_property": ["r²SCAN DFPT Γ-point phonons, permittivity and Born charges with their ground state (12 atoms, 128 k-points, further k-points of its own for the field's response): 34 s on 16 vCPUs (Intel Xeon).", "r²SCAN single point with band energies (12 atoms, 63 k-points, bands at 105 k-points): 5 s on 16 vCPUs (Intel Xeon).", "r²SCAN single point with band energies, 3 runs (12 atoms, 63 k-points): from 11 s (bands at 44 k-points) to 18 s (bands at 75 k-points) on 4 vCPUs (Intel Xeon), summing to 44 s.", "r²SCAN single point with band energies, 12 runs (12 atoms, 63 k-points): from 8 s (bands at 15 k-points) to 42 s (bands at 75 k-points) on 4 vCPUs (Intel Xeon), summing to 3.9 min.", "Together these used 29 vCPU-minutes."]}}